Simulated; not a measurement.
{"formula": "HfIr2Si2", "space_group": "P4/nmm", "property": "Bader charges", "method": {"name": "r²SCAN, with Bader's analysis of the density", "program": "our DFT code", "known_error": "In our tests on over 100 crystals, our DFT code's and VASP's mean charges of an element differed by 0.01 e in the median, and by about 0.3 e at most, in perchlorates, where our DFT code's match a calculation with all the electrons."}, "notes": ["Sites are numbered by element in the order of the structure's list, and are given only where an element's atoms differ by 0.05 e or more.", "A Bader charge is not an oxidation state: in a salt it's usually smaller, and in an alloy it also counts how the atoms share the space.", "Our own script averages the atoms' charges, and gives any maximum of the density on a bond between two like atoms of a non-metal or metalloid to those atoms.", "Electrons between the atoms, as in an electride, count as an atom's unless the density has a maximum there.", "The values leave out spin–orbit coupling."], "values": {"mean_charges_e": {"Hf": 1.87, "Ir": -2.36, "Si": 1.42}, "charges_of_unlike_sites_e": {"Ir1": -1.71, "Ir2": -3.02, "Si1": 1.52, "Si2": 1.33}, "mean_basin_volumes_Å3": {"Hf": 13.9, "Ir": 23.1, "Si": 8.9}}, "structure": {"origin_choice": 2, "cell": {"a": 3.957, "c": 9.949}, "sites": [["Hf", "2c", 0.25, 0.25, 0.2369], ["Ir", "2a", 0.75, 0.25, 0], ["Ir", "2c", 0.25, 0.25, 0.6332], ["Si", "2b", 0.75, 0.25, 0.5], ["Si", "2c", 0.25, 0.25, 0.8636]], "relaxed_in": "r²SCAN", "starting_structure": "a calculated one from the Alexandria database"}, "ground_state": {"method": "r²SCAN", "program": "our DFT code", "energy_above_hull_meV_per_atom": 71, "magnetic_order": "none"}, "run_times": {"this_property": ["Our DFT code, r²SCAN single point with Bader charges (10 atoms, 588 k-points): 44 s on 4 vCPUs (AMD EPYC)."]}}